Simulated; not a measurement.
{"formula": "KTl(SeH)2", "space_group": "I4/m", "property": "orbital make-up of the electronic states", "method": {"name": "r²SCAN, with Löwdin's projections of the states", "program": "our DFT code", "known_error": "In our tests on 61 crystals, our DFT code and VASP agreed within 0.05 eV on a centre and 1 point on a share nine times in ten, but another choice of orbitals often changes a share by 10 to 60% of itself, and typically moves a centre by 0.1 eV, or by 0.3 for an early metal's d and 0.7 for a metal's p."}, "notes": ["Our DFT code projects the states on free atoms' orbitals, made orthogonal by Löwdin's method, and our own script averages over energy, so counts and shares are approximate.", "A shell's centre is the mean energy of the middle 80% of its filled states, over all its element's atoms, and its marks are the means around their 10% and 90% points. Its count includes its share of the bonds, so a formally empty shell has one too.", "Energies are from the valence-band top, and states are counted down to −12 eV, or −17 for K 3p, Tl 6s, Tl 6p and Se 4p. A shell may have gaps between its marks, so its centre is a mean and needn't be a level. Weight in a distant band can pull a mark far out, and the centre too.", "The shares of the highest filled and the lowest empty state are means over any states that are degenerate with them. Those within 0.3 eV can differ, since a flatter band nearby can outweigh that state.", "The rest of the states lies in shells that aren't named, such as most elements' outer s, or in no orbital, as between the atoms. Most metals' empty p shells aren't projected on, so their neighbours' counts and shares take in part of that weight.", "These states are calculated without spin–orbit coupling, which would split Se 4p and Tl 6p.", "The remaining notes are on the crystal's structure and ground state.", "The gap in r²SCAN is typically 20 to 30% too narrow, by our tests.", "With spin–orbit coupling a gap in r²SCAN is usually too narrow, so it needn't be nearer the real one than the gap without."], "values": {"filled_shells": {"K 3p": {"electrons_per_atom": 6.0, "centre_eV": -13.57, "lower_mark_eV": -13.6, "upper_mark_eV": -13.4}, "Tl 6s": {"electrons_per_atom": 1.9, "centre_eV": -4.3, "lower_mark_eV": -5.8, "upper_mark_eV": -0.8}, "Tl 6p": {"electrons_per_atom": 1.0, "centre_eV": null, "lower_mark_eV": null, "upper_mark_eV": -0.7}, "H 1s": {"electrons_per_atom": 0.6, "centre_eV": -4.45, "lower_mark_eV": -5.5, "upper_mark_eV": -3.0}, "Se 4p": {"electrons_per_atom": 4.7, "centre_eV": -1.72, "lower_mark_eV": -4.8, "upper_mark_eV": -0.4}}, "shares_within_0.3_eV_of_the_valence_band_top_percent": {"Se 4p": 82, "Tl 6s": 13, "Tl 6p": 3, "the rest": 2}, "shares_within_0.3_eV_of_the_conduction_band_bottom_percent": {"Tl 6p": 69, "Se 4p": 9, "H 1s": 2, "Tl 6s": 1, "the rest": 19}, "shares_of_the_highest_filled_state_percent": {"Se 4p": 77, "Tl 6s": 17, "Tl 6p": 4, "the rest": 1}, "shares_of_the_lowest_empty_state_percent": {"Tl 6p": 71, "Se 4p": 7, "H 1s": 2, "the rest": 20}}, "structure": {"cell": {"a": 7.904, "c": 8.962}, "sites": [["K", "4d", 0, 0.5, 0.25], ["Tl", "4e", 0, 0, 0.2202], ["H", "8h", 0.2513, 0.3965, 0], ["Se", "8h", 0.209, 0.7432, 0]], "relaxed_in": "r²SCAN", "starting_structure": "a calculated one, made by putting other elements into a structure from the Materials Project or the Crystallography Open Database and relaxing it with the learned potential PET-OMat"}, "ground_state": {"method": "r²SCAN", "program": "our DFT code", "energy_above_hull_meV_per_atom": 12, "magnetic_order": "none"}, "notes_on_the_results": {"notes": ["Part of Tl 6p lies far down, among the s bands, which pull its lower mark down to −12.1 eV, and can pull its centre too, which comes out at −2.90 eV, so neither is given as a value.", "The highest energy at which K 3p holds most of the states is −13.46 eV, and the next band begins 0.55 eV above that."]}, "run_times": {"this_property": ["Our DFT code, r²SCAN single point with density of states (12 atoms, 5×5×5 k-mesh, 10×10×10 k-mesh for the density of states): 18 s on 16 vCPUs (Intel Xeon)."]}}